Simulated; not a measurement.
{"formula": "Li2Hg8In3", "space_group": "Cmmm", "property": "core-level shift in X-ray photoemission", "of": {"line": "Li 1s", "reference": "lithium, in space group 229"}, "method": {"name": "r²SCAN without spin–orbit coupling, with a core electron lifted to the Fermi level on one atom in a supercell of 26 atoms, and the valence electrons relaxed (ΔSCF). Our own script subtracts the reference crystal's result", "program": "VASP 6.6.1", "known_error": "In our tests on 43 lines of metals it missed the measured shifts by 0.3 eV on average, and Pd's and Pt's in intermetallics were about 0.6 too high."}, "notes": ["A positive shift is a higher binding energy than the reference's. The initial-state part is from the level's depth in the ground state, and the screening part is positive where the hole is screened less well than in the reference. Satellites, vibrations and surfaces are left out.", "The level's depth is from the crystal's own cell, and the screening part from two runs of the supercell with the same settings, with the hole and without. There the hole's atom is a species of its own, and the others may have softer PAW files.", "The reference was calculated at its measured structure."], "structure": {"cell": {"a": 9.43, "b": 14.063, "c": 4.797}, "sites": [["Li", "4i", 0, 0.228, 0], ["Hg", "4j", 0, 0.1315, 0.5], ["Hg", "4j", 0, 0.3407, 0.5], ["Hg", "8p", 0.2227, 0.3592, 0], ["In", "2a", 0, 0, 0], ["In", "4h", 0.2863, 0, 0.5]], "relaxed_in": "r²SCAN", "starting_structure": "a calculated one from the Alexandria database"}, "values": {"binding_energy_from_the_fermi_level_eV": 55.15, "binding_energy_shift_eV": 0.45, "initial_state_part_eV": 0.05, "screening_part_eV": 0.4, "counted_from": "the Fermi level", "reference_counted_from": "the Fermi level"}, "ground_state": {"method": "r²SCAN", "program": "our DFT code", "energy_above_hull_meV_per_atom": 43, "magnetic_order": "none"}, "run_times": {"this_property": ["VASP, r²SCAN ground state with its core levels, 2 runs: 23 s (1 atom, 22×22×22 k-mesh) and 7.8 min (13 atoms, 288 k-points) on 16 vCPUs (AMD EPYC).", "VASP, r²SCAN ΔSCF core-level binding energy from a ground state and a core-hole run, 2 runs: 53 s (27 atoms, 4×4×4 k-mesh) and 2.9 min (26 atoms, 48 k-points) on 16 vCPUs (Intel Xeon).", "Together these used 3.2 vCPU-hours.", "Its runs, timed or not, include those on its reference."]}}